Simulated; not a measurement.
{"formula": "BaLa2O4", "space_group": "Pnma", "property": "barrier to an ion's migration", "of": {"ion": "O", "charge": -2, "mechanism": "interstitial", "path": "the easiest"}, "method": {"name": "r²SCAN in a supercell, on paths from nudged elastic bands in the learned potential PET-MAD", "program": "The DFT code, with UPET 0.3.1 and ASE 3.30 for the paths", "known_error": "For insulators' own interstitials we have compared only four barriers with measurements, and plain r²SCAN was 0.2 to 0.4 eV too low for F in three fluorites, and 0.06 for Ag in AgBr; the highest of those barriers is about 1.0 eV."}, "notes": ["The barrier is the least energy, above the lowest form of one isolated interstitial, at which the hops that were found join into an endless path. The energy to make the interstitial, its binding to other defects, and zero-point motion are left out.", "The potential's own figures and the hops' lengths come from structures that the learned potential PET-MAD relaxed and DFT didn't. The potential was trained on r²SCAN, and has no notion of charge.", "An element's sites are numbered in the order in which the structure lists them.", "The search follows a limited number of forms and hops, and can miss a lower path.", "Fixed settings of the search for hops, unless a run says otherwise: BFGS relaxes the defect's forms to 0.015 eV/Å or for 150 steps, whichever comes first. Each hop is first relaxed halfway along, in up to 5 of the roomiest ways past the atoms in between. Only hops that may bear on a barrier, and a few more, get a band, by one of those ways. Another way gets one only if its middle lies below that band's top, so a lower way can be missed. A band starts with 5 to 9 images between its ends, and has springs of 1 eV/Å² and the improved tangent. FIRE moves it to 0.3 eV/Å or for 25 steps, and then, with its top image climbing and looser limits for the others, to 0.04 eV/Å or for 80 steps. A band that passes a resting place is split there. A top image that hasn't settled is then moved on its own, by BFGS. A hop is given up if its ends relax to other places, if over 0.12 eV/Å is left on its top image, or if an atom jumps over 2.2 Å between images. In a larger cell BFGS relaxes each form and saddle to 0.01 eV/Å or for 110 steps, with a saddle kept from moving along its unstable mode, or along its band if none is found. It counts as lost there if its fastest atom's distance to one of its 4 nearest neighbours changes by over 0.3 Å. Any band still running 120 minutes into the search is stopped, and so is any relaxation at 180 minutes.", "Fixed settings of the denser bands in PET-MAD: up to 12 hops that still have no saddle, and may decide the easiest path or the barrier that was asked for, get such bands from two starts, and keep the lower. Those have 7 to 35 images between their ends, whatever number the run has set, and springs of 5 eV/Å². FIRE moves them whole for up to 250 steps, and only then do their top images climb, by BFGS. They are given up 220 minutes into the search, and in this potential the search's other two limits on time are 180 minutes longer than usual.", "Fixed settings of DFT's correction of a hop: it takes up to 10 quasi-Newton steps, which start from the potential's force constants and move no atom over 0.2 Å. They end once the next is predicted to change the energy by under 0.02 eV, or 0.06 after the last that is allowed, and that change is added. A saddle whose first forces reach 0.15 eV/Å (rms) is also tested by a step off it, if any step is left.", "The remaining notes are on the crystal's structure and ground state.", "The gap in r²SCAN is typically 20 to 30% too narrow, by our tests."], "caution": "Some of these results are doubtful; see the notes after them.", "values": {"barrier_eV": 1.0, "path_crosses_the_crystal": "along b", "hops_calculated_in_DFT": [{"between": "form A and form C", "length_Å": 2.65, "saddle_above_the_lowest_form_eV": 1.0}, {"between": "form B and form C", "atoms_move_by_Å": [2.46, 1.18], "saddle_above_the_lowest_form_eV": 1.0}, {"between": "form B and form B", "atoms_move_by_Å": [2.93, 2.93, 1.18, 1.18], "saddle_above_the_lowest_form_eV": 1.04}, {"between": "form A and form B", "atoms_move_by_Å": [2.93, 2.72, 1.18], "saddle_above_the_lowest_form_eV": 1.04}, {"between": "form A and form A", "atoms_move_by_Å": [2.72, 2.72], "saddle_above_the_lowest_form_eV": 1.04}, {"between": "form C and form C", "atoms_move_by_Å": [2.03, 2.03], "saddle_above_the_lowest_form_eV": 1.11}, {"between": "form A and form B", "atoms_move_in_step": false, "atoms_move_by_Å": [3.03, 2.72, 1.18], "saddle_above_the_lowest_form_eV": 1.13}, {"between": "form A and form A", "atoms_move_by_Å": [2.91, 2.72], "saddle_above_the_lowest_form_eV": 1.13}, {"between": "form B and form B", "atoms_move_by_Å": [3.03, 2.93, 1.18, 1.18], "saddle_above_the_lowest_form_eV": 1.14}, {"between": "form A and form B", "atoms_move_by_Å": [2.93, 2.91, 1.18], "saddle_above_the_lowest_form_eV": 1.14}, {"between": "form B and form B", "atoms_move_by_Å": [2.93, 2.67, 1.58, 1.18], "saddle_above_the_lowest_form_eV": 1.19}, {"between": "form A and form B", "atoms_move_by_Å": [2.93, 2.71, 1.58], "saddle_above_the_lowest_form_eV": 1.19}, {"between": "form B and form C", "atoms_move_by_Å": [2.53, 2.26, 1.58], "saddle_above_the_lowest_form_eV": 1.21}], "energy_above_the_lowest_form_eV": {"form A": 0.0, "form B": 0.09, "form C": 0.88}, "neighbours_of_the_moving_ion": {"at_the_limiting_saddle": "3 La at 2.19 to 2.38 Å and 2 Ba at 3.11 to 3.27 Å", "nearest_other_atom_there": "O at 2.57 Å", "nearest_La_there_had_they_not_moved": "2.10 to 2.63 Å"}, "by_the_learned_potential_alone": {"barrier_without_size_correction_eV": 0.98, "energies_along_the_limiting_hop_without_size_correction_eV": [0.0, 0.3, 0.79, 0.9, 0.98, 0.9, 0.79], "limiting_hop_bows_by_Å": 0.7}}, "structure": {"cell": {"a": 10.715, "b": 3.703, "c": 12.652}, "sites": [["Ba", "4c", 0.2508, 0.25, 0.1456], ["La", "4c", 0.0733, 0.25, 0.8851], ["La", "4c", 0.0844, 0.25, 0.3886], ["O", "4c", 0.0684, 0.25, 0.5778], ["O", "4c", 0.2852, 0.25, 0.8219], ["O", "4c", 0.3726, 0.25, 0.5164], ["O", "4c", 0.4915, 0.25, 0.2837]], "relaxed_in": "r²SCAN", "starting_structure": "a calculated one from the Materials Project"}, "ground_state": {"method": "r²SCAN", "program": "dft", "energy_above_hull_meV_per_atom": 0, "magnetic_order": "none"}, "notes_on_the_results": {"notes": ["The supercell has 84 atoms and repeats every 10.7 Å, with the crystal's lattice held. The interstitial is made by adding O²⁻, against a uniform background charge, so no polaron goes with it.", "As the potential relaxes it in this supercell, without DFT, the interstitial can rest in several forms. Form A is at (0.20, 0.75, 0.46), with 3 La at 2.32 to 2.41 Å, 1 Ba at 2.37 Å and 5 O at 2.50 to 2.91 Å. Form B, which is 0.07 eV higher, is a pair of O atoms 2.62 Å apart, in place of one on a site of O2. Form C, which is 0.78 eV higher, is at (0.29, 0.25, 0.34), with 3 La at 2.24 to 2.32 Å, 1 Ba at 2.53 Å and 4 O at 2.53 to 2.73 Å.", "The barrier isn't corrected for the strain between the defect and its periodic copies, which is often worth 0.1 eV. The potential's correction, from a cell of 168 atoms (15.4 Å), wasn't applied, since not every form and saddle could be followed into that cell. With the larger cell's energies, the potential's own barrier would go from 0.98 to 0.85 eV. No elastic band was run there, and its forms and saddles were only relaxed again, so one of them may have turned into another.", "On the potential's interstitial and saddle, r²SCAN found forces of 0.08 eV/Å (rms). Relaxing them in r²SCAN moved atoms by up to 0.09 Å. That took 1 step for the interstitial and 1 step for the saddle.", "Of 80 candidate hops, the potential has a finished band for 49. The search dropped 5 of the 80 beforehand, for lying over about 5 eV halfway or for sliding to another resting place. With no correction for the cell's size, it has the limiting hop's top at 0.98 eV. The lowest hops that this calculation left to the potential are one from form A to form B, of 1.18 Å in the ac plane, with its top at 0.07 eV; one from form B to form C, in which 3 atoms move together, by 2.93, 2.45 and 1.58 Å, at 1.20 eV; one from form A to form B, in which 3 atoms move together, by 3.71, 2.72 and 1.58 Å, at 1.32 eV. Those with no finished band include one from form B to form B, in which 3 atoms move, by 3.70, 1.18 and 1.18 Å, whose roughly relaxed middle lies at 2.09 eV.", "Joining hops into one network in all three directions takes 1.19 eV, by a calculation that rests partly on structures which only the potential relaxed.", "In the supercell the potential has 1.04 eV for the saddle that limits its own easiest path, and on the same structures, with no atom moved, a second potential, PET-OMat, has 1.10 eV."]}, "run_times": {"this_property": ["The learned potential PET-MAD, relaxations and nudged elastic bands for an interstitial's hops, then single points of the smaller cell in PET-OMat (85 atoms, at least 49 paths, minima and saddles relaxed again with 169 atoms): 3.6 h on 16 vCPUs (Intel Xeon).", "The learned potential PET-MAD, finite-difference Hessian to precondition DFT's steps, 16 runs (85 atoms): 61 s to 1.8 min each on 4 vCPUs, summing to 21 min.", "r²SCAN single point, 32 runs (85 atoms, 1 k-point, charged cell): 34 to 52 s each on 4 vCPUs (AMD EPYC), summing to 23 min.", "Together these used 60 vCPU-hours."]}}